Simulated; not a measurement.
{"formula": "SrFe2F6", "space_group": "C2/m", "property": "magnetic ground state among collinear orders", "method": {"name": "r²SCAN+U (U = 2.5 eV on Fe)", "program": "dft", "known_error": "On oxides and halides with a U in our tests, it told rightly whether a magnet has a net moment or is an antiferromagnet in 158 of 184, missed measured ordered moments by 0.3 μB on average, and gave an order to 10 of 11 that really have none. Its competing phases and elements may have used any of our builds. Put on one zero, their energies agreed within 0.13 meV per atom in nine of ten, but about one magnetic run in fifty ended in another state."}, "notes": ["The moments are spins alone, and a site's is that within a sphere whose radius is about 0.4 of its atom's shortest bond.", "A label such as F1 counts that element's sites, in the structure's order.", "In our tests on five chlorides and bromides, the gap in r²SCAN with a U was up to 1.5 eV too narrow. We have tested no fluoride, whose gap may be several eV too narrow."], "caution": "Some of these results are doubtful; see the notes after them.", "values": {"magnetic_order": "ferromagnetic", "kind_of_order_is_decided_in_this_method": false, "net_moment_μB_per_formula_unit": 8.0, "magnetisation_T": 0.7, "site_moments_μB": {"Fe": 3.45, "F1": 0.05, "F2": 0.06}, "list_of_orders": [{"order": "spins opposed in none of the Fe–Fe pairs at 3.14 Å, all at 5.19 Å and none at 5.32 Å", "energy_meV_per_magnetic_atom": 0.0}, {"order": "parallel spins", "energy_meV_per_magnetic_atom": 0}, {"order": "spins opposed in 1/3 of the Fe–Fe pairs at 3.14 Å, none at 5.19 Å and all at 5.32 Å", "energy_meV_per_magnetic_atom": 1.1}, {"order": "spins opposed in 1/3 of the Fe–Fe pairs at 3.14 Å, none at 5.19 Å and none at 5.32 Å", "energy_meV_per_magnetic_atom": 1.4}, {"order": "spins opposed in all of the Fe–Fe pairs at 3.14 Å, none at 5.19 Å and none at 5.32 Å", "energy_meV_per_magnetic_atom": 3.6}]}, "structure": {"cell": {"a": 5.323, "b": 9.628, "c": 5.188, "beta": 91.04}, "sites": [["Sr", "2a", 0, 0, 0], ["Fe", "4h", 0, 0.3367, 0.5], ["F", "4i", 0.3623, 0, 0.7228], ["F", "8j", 0.1837, 0.1773, 0.2852]], "relaxed_in": "r²SCAN+U (U = 2.5 eV on Fe)", "starting_structure": "a calculated one from the Open Quantum Materials Database"}, "ground_state": {"method": "r²SCAN+U", "program": "dft", "energy_above_hull_meV_per_atom": 41}, "notes_on_the_results": {"notes": ["By their coarse meshes of k-points, the list's energies can be several meV off.", "The magnetic order is undecided, since the lowest states are too close to rank with confidence. One of them has opposed spins and no net moment, and the values are for another.", "This is the lowest state found from 27 collinear starts. The list's distances and energies, per Fe, are from rougher runs with fewer k-points, on one structure close to the final one. With the two compared states relaxed and with the full k-points, the best other state lies within 0.1 meV per Fe of it. The gap depends on the order: in r²SCAN+U and on the same k-points, another state, with opposed spins and no net moment, has a gap that is 0.17 eV wider. In the rougher runs, an opposed order at +1.4 meV per Fe has a gap in r²SCAN+U that is 0.26 eV wider than parallel spins'. The list leaves out further states, from +1.4 up.", "The electrons with a U may settle in several states, and this is the lowest that a search found in this cell."]}}